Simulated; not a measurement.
{"formula": "Ba3InS4Cl", "space_group": "I4/mcm", "property": "relaxed structure and ground state", "method": {"name": "LAK", "program": "VASP 6.6.1", "in_general": "The crystal is relaxed with density functional theory in VASP, a plane-wave PAW code, using LAK, a meta-GGA functional, with spin. DFT starts from a learned potential's guess (PET-MAD or PET-OMat) where that lies near the starting structure, and from the starting structure too where the guess goes far. A few collinear magnetic orders are tried wherever a moment survives, and the relaxation keeps the starting symmetry unless such an order lowers it. All this is at 0 K, for perfectly ordered crystals, without zero-point energy, spin–orbit coupling, a Hubbard U or long-range dispersion forces. VASP gives the energies, forces and stresses, and our own optimiser moves the atoms and the cell, with the stress corrected for the finite cutoff."}, "structure": {"cell": {"a": 8.489, "c": 14.64}, "sites": [["Ba", "4a", 0, 0, 0.25], ["Ba", "8h", 0.1552, 0.6552, 0], ["In", "4b", 0, 0.5, 0.25], ["S", "16l", 0.1577, 0.6577, 0.3575], ["Cl", "4c", 0, 0, 0]], "relaxed_in": "LAK", "starting_structure": "a measured one from the Crystallography Open Database", "before_relaxation": {"space_group": "I4/mcm", "cell": {"a": 8.361, "c": 14.381}, "sites": [["Ba", "4a", 0, 0, 0.25], ["Ba", "8h", 0.1543, 0.6543, 0], ["In", "4b", 0, 0.5, 0.25], ["S", "16l", 0.1579, 0.6579, 0.3578], ["Cl", "4c", 0, 0, 0]]}}, "values": {"volume_Å3_per_atom": 29.31, "density_g_per_cm3": 4.35, "formation_energy_eV_per_atom": -2.137, "band_gap_eV": 3.55, "least_direct_gap_eV": 3.58, "magnetic_order": "none"}, "measured": ["Measured at an unlisted temperature: a = 8.361 Å and c = 14.381 Å (Pan et al., Journal of Solid State Chemistry, 2014; COD 1562238). The relaxed volume is 4.9% larger. In the measured cell, the relaxed fractional coordinates put every atom within 0.02 Å of its measured place."], "notes_on_the_results": {"notes": ["Relaxed Ba₃InS₄Cl: space group I4/mcm, 18 atoms in the primitive cell, 29.31 Å³ per atom, 4.35 g/cm³", "Neighbours: Ba1 has 8 S at 3.57 Å and 2 Cl at 3.66 Å. Ba2 has 6 S (2 at 3.07 and 4 at 3.38 Å) and 2 Cl at 3.21 Å. In has 4 S at 2.46 Å [InS₄ tetrahedron, angles 101 to 114°]. S has 1 In at 2.46 Å and 5 Ba (1 at 3.07, 2 at 3.38 and 2 at 3.57 Å). Cl has 6 Ba (4 at 3.21 and 2 at 3.66 Å). The shortest Ba–Ba distance is 3.73 Å.", "Formation energy: −2.137 eV per atom, from bcc Ba (space group Im-3m), tetragonal In (space group I4/mmm), orthorhombic S₈ (space group Fddd) and Cl₂ molecules.", "Magnetism: no moments survive from a start with parallel spins.", "Band gap (LAK): 3.55 eV, indirect, from Γ to the zone-boundary point k = (0, 0, 1). The least direct gap is 3.58 eV, at the zone-boundary point k = (0, 0, 1). Here k is in the reciprocal axes of the conventional cell."]}, "run_times": {"this_calculation": ["VASP, LAK single point, 2 runs (18 atoms): 4.9 min (16 k-points, spin-polarised, light settings) and 5.0 min (36 k-points) on 4 vCPUs (AMD EPYC).", "The learned potential PET-OMat, finite-difference Hessian to precondition DFT's relaxation (18 atoms): 15 s on 4 vCPUs (AMD EPYC).", "VASP, LAK relaxation (18 atoms, 16 k-points, 3 steps): 4.0 min on 16 vCPUs (AMD EPYC).", "VASP, LAK single point with band energies (18 atoms, 16 k-points, bands at 75 k-points): 10 min on 16 vCPUs (Intel Xeon).", "Together these used 4.4 vCPU-hours."]}}